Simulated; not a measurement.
{"formula": "MgSO3·6H2O", "space_group": "R3", "property": "band gap under pressure", "method": {"name": "r²SCAN+rVV10, from cells of slightly less and more volume with the shape and atoms relaxed, at 0 K", "program": "dft", "known_error": "In our tests of r²SCAN on nine mostly stiff crystals without moments, the gap's dE/d ln V was on average 1.0 eV from the measured one and its dE/dP 7 meV per GPa, though a soft crystal's error per GPa can be many times that."}, "notes": ["Its molecules, chains or layers are only weakly bound to one another, so the modulus, and any slope per GPa, is rough.", "The remaining notes are on the crystal's structure and ground state.", "In a crystal of molecules, the gap in r²SCAN+rVV10 was typically 35 to 45% narrower than by G₀W₀ in our tests."], "caution": "Some of these results are doubtful; see the notes after them.", "structure": {"cell": {"a": 8.729, "c": 9}, "sites": [["Mg", "3a", 0, 0, -0.0021], ["H", "9b", 0.0143, 0.5977, 0.7869], ["H", "9b", 0.026, 0.8438, 0.2485], ["H", "9b", 0.035, 0.4793, 0.5042], ["H", "9b", 0.1269, 0.3626, 0.5015], ["S", "3a", 0, 0, 0.5034], ["O", "9b", 0.0009, 0.8101, 0.1419], ["O", "9b", 0.0524, 0.8725, 0.4309], ["O", "9b", 0.1318, 0.4676, 0.5465]], "relaxed_in": "r²SCAN+rVV10", "starting_structure": "a measured one from the Crystallography Open Database"}, "values": {"gap_slope_with_pressure_meV_per_GPa": 168, "gap_slope_with_log_volume_eV": -5.31, "least_direct_gap_slope_with_log_volume_eV": null, "hydrostatic_bulk_modulus_GPa": 31.5}, "ground_state": {"method": "r²SCAN+rVV10", "program": "dft", "energy_above_hull_meV_per_atom": 17, "band_gap_eV": 5.46, "magnetic_order": "none"}, "notes_on_the_results": {"notes": ["With 2% less and more volume (steps of 0.02 in ln V), and the shape and atoms relaxed, the pressure changes by +0.64 and −0.62 GPa, which is a bulk modulus of 31.5 GPa. Each 1% of volume changes a by 0.06% and c by 0.87%.", "The r²SCAN+rVV10 gap changes by +102 meV when squeezed and by −111 meV when stretched, so dE/d ln V is −5.31 eV and dE/dP is 168.3 meV per GPa.", "The least direct gap changes by +102 meV when squeezed and by −113 meV when stretched. Those make no single slope. The squeezed side alone gives a dE/d ln V of −5.09 eV and the stretched side −5.67, and neither counts as a result."]}, "run_times": {"this_property": ["r²SCAN+rVV10 relaxation in a fixed cell, 5 runs (23 atoms, 250 k-points): from 11 s (1 step) to 31 s (6 steps) on 16 vCPUs (Intel Xeon), summing to 1.9 min.", "r²SCAN+rVV10 single point with band energies, 3 runs (23 atoms, 54 k-points): from 8 s (bands at 47 k-points) to 11 s (bands at 39 k-points) on 16 vCPUs (Intel Xeon), summing to 28 s.", "Together these used 37 vCPU-minutes."]}}